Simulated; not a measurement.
{"formula": "SrMn(SeO3)2", "space_group": "P2_1/c", "property": "orbital make-up of the electronic states", "method": {"name": "r²SCAN+U (U = 1.7 eV on Mn), with Löwdin's projections of the states", "program": "our DFT code", "known_error": "In our tests on eleven compounds of Cr to Ni, VASP's U, which acts on other orbitals than our DFT code's, gave the d states 1 to 9 points more of the valence edge, in one made the lowest empty state another band's, and moved the d states' centre up by up to 0.4 eV and the anion's p down by up to 0.6 in the five where those were compared, while another choice of orbitals often changes a share by 10 to 60% of itself."}, "notes": ["Our DFT code projects the states on free atoms' orbitals, made orthogonal by Löwdin's method, and our own script averages over energy, so counts and shares are approximate.", "A shell's centre is the mean energy of the middle 80% of its filled states, over all its element's atoms, and its marks are the means around their 10% and 90% points. Its count includes its share of the bonds, so a formally empty shell has one too.", "What a shell has below the lowest energy that is counted, as in the 2s bands of N, O and F, is left out, so its count can be short.", "Energies are from the valence-band top, and states are counted down to −12 eV. A shell may have gaps between its marks, so its centre is a mean and needn't be a level. Weight in a distant band can pull a mark far out, and the centre too.", "The U lowers the filled states of the shell that it acts on and raises the empty ones, so these figures depend on its size.", "The shares of the highest filled and the lowest empty state are means over any states that are degenerate with them. Those within 0.3 eV can differ, since a flatter band nearby can outweigh that state.", "The rest of the states lies in shells that aren't named, such as most elements' outer s, or in no orbital, as between the atoms. Most metals' empty p shells aren't projected on, so their neighbours' counts and shares take in part of that weight.", "The empty d shell of Sr is projected on for the shares, and not for the counts.", "The d shell of Sr is wide enough to take in part of the neighbours' states, so its weight in the filled states can be too high.", "These states are calculated without spin–orbit coupling, which would split Se 4p.", "The remaining notes are on the crystal's structure and ground state.", "In our tests on oxides, the gap in r²SCAN with a U missed measured ones by 0.5 eV on average, and was about as often too wide as too narrow.", "r²SCAN+U can choose the wrong magnetic order, or give one to a crystal that really has none."], "values": {"filled_shells": {"Mn 3d": {"electrons_per_atom": 5.2, "centre_eV": -2.12, "lower_mark_eV": -4.4, "upper_mark_eV": -0.3}, "Se 4p": {"electrons_per_atom": 2.1, "centre_eV": -5.45, "lower_mark_eV": -7.0, "upper_mark_eV": -1.8}, "O 2p": {"electrons_per_atom": 5.0, "centre_eV": -3.37, "lower_mark_eV": -6.5, "upper_mark_eV": -1.3}}, "shares_within_0.3_eV_of_the_valence_band_top_percent": {"Mn 3d": 48, "O 2p": 45, "Se 4p": 3, "Sr 4d": 1, "the rest": 4}, "shares_within_0.3_eV_of_the_conduction_band_bottom_percent": {"Se 4p": 48, "O 2p": 22, "Mn 3d": 6, "Sr 4d": 5, "the rest": 19}, "shares_of_the_highest_filled_state_percent": {"Mn 3d": 47, "O 2p": 46, "Se 4p": 3, "Sr 4d": 1, "the rest": 4}, "shares_of_the_lowest_empty_state_percent": {"Se 4p": 49, "O 2p": 22, "Mn 3d": 6, "Sr 4d": 5, "the rest": 18}}, "structure": {"cell": {"a": 4.467, "b": 14.817, "c": 10.333, "beta": 111.58}, "sites": [["Sr", "4e", 0.2054, 0.1167, 0.4621], ["Mn", "4e", 0.0169, 0.1549, 0.7841], ["Se", "4e", 0.1414, 0.6981, 0.4288], ["Se", "4e", 0.4519, -0.0014, 0.2226], ["O", "4e", 0.0742, 0.5114, 0.7246], ["O", "4e", 0.0962, 0.2012, 0.243], ["O", "4e", 0.1273, 0.1998, 0.9893], ["O", "4e", 0.2318, 0.6885, 0.9391], ["O", "4e", 0.3452, 0.5328, 0.1108], ["O", "4e", 0.4608, 0.1157, 0.7623]], "relaxed_in": "r²SCAN+U (U = 1.7 eV on Mn)", "starting_structure": "a measured one from the Crystallography Open Database"}, "ground_state": {"method": "r²SCAN+U", "program": "our DFT code", "energy_above_hull_meV_per_atom": 0, "magnetic_order": "antiferromagnetic"}, "run_times": {"this_property": ["Our DFT code, r²SCAN+U single point with density of states, 2 runs (80 atoms, 3×3×3 k-mesh, 168-point k-mesh for the density of states, spin-polarised): 14 to 17 min each on 16 vCPUs (AMD EPYC).", "Of these, the runs added for the analysis of the shells (methods run: r²SCAN+U) used 4.5 vCPU-hours.", "Of these, the runs added for the analysis of the band edges (methods run: r²SCAN+U) used 3.8 vCPU-hours.", "A calculation may also rest on runs that weren't added for it."]}}